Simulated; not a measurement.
{"formula": "Sr3Fe2O6", "space_group": "R-3c", "property": "band gap", "method": {"name": "HSE06, without phonons or spin–orbit coupling", "program": "dft", "known_error": "In our tests on 44 magnetic insulators of 3d metals, HSE06 missed the measured gap, mostly an edge of absorption, by 0.7 eV on average, and was usually too wide."}, "notes": ["Whether the gap is direct is judged in the zone of the magnetic cell, which is twice as large as the crystal's primitive cell and folds its bands.", "Excitations within a partly filled d shell can absorb light far below this gap.", "The remaining notes are on the crystal's structure and ground state.", "r²SCAN+U can choose the wrong magnetic order, or give one to a crystal that really has none."], "caution": "The crystal's structure or ground state is in some doubt; see the notes after the results.", "structure": {"cell": {"a": 9.694, "c": 10.841}, "sites": [["Sr", "18e", 0.3672, 0, 0.25], ["Fe", "6a", 0, 0, 0.25], ["Fe", "6b", 0, 0, 0], ["O", "36f", 0.0199, 0.17, 0.3807]], "relaxed_in": "r²SCAN+U (U = 2.5 eV on Fe)", "starting_structure": "a guess, made by putting other elements into another crystal's structure, and relaxing or resizing it with learned potentials"}, "values": {"band_gap_eV": 2.54, "gap_type": "direct", "least_direct_gap_eV": 2.54, "sizes_of_the_largest_moments_within_atomic_spheres_μB": {"Fe": 4.02, "O": 0.23}}, "ground_state": {"method": "r²SCAN+U", "program": "dft", "energy_above_hull_meV_per_atom": 61, "band_gap_eV": 1.64, "magnetic_order": "antiferromagnetic"}, "notes_on_the_results": {"notes": ["The remaining notes are on the crystal's structure and ground state.", "The crystal lies 61 meV per atom above another structure of this formula, one from the Materials Project in space group I4/mmm."]}, "run_times": {"this_property": ["HSE06 single point with band energies (44 atoms, 16 k-points, bands at 4 k-points, spin-polarised): 83 s on 32 vCPUs (AMD EPYC)."]}}